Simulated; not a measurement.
{"formula": "CaNi4Ag", "space_group": "F-43m", "property": "electric field gradients and quadrupole couplings", "method": {"name": "r²SCAN", "program": "our DFT code", "known_error": "In our tests on 74 crystals, none a known magnet or with a U, 83 quadrupole couplings lay typically 10% from the measured ones, but small ones can be far off, and in four salts with nearly degenerate d orbitals Fe's Mössbauer splittings were mostly 1.6 to 3 times too large."}, "notes": ["The gradients are for atoms at rest. Vzz is the tensor's principal value of largest size. A coupling is the size of eQVzz/h, for the isotope's tabulated quadrupole moment Q (Stone, IAEA, INDC(NDS)-0833, 2021).", "The gradient at Ni is less sure than the known error says. In our repeats of gradients over 0.3 × 10²¹ V/m² that passed our other checks, our DFT code's and VASP's sizes differed by over a quarter at 17 of 48 sites of Ni and 12 of 44 of Ir, against 4% of all others.", "The gradients are those of the magnetic state, whose order, uneven filling of the orbitals or slight distortion can give a site a gradient or an asymmetry that the structure's symmetry forbids. Where it makes a site's atoms differ, the largest is given. An NQR line leaves out the hyperfine field of that order, which would split it.", "The remaining notes are on the crystal's structure and ground state.", "r²SCAN can give a metal moments that are too large, or that the real one lacks, and can choose the wrong order."], "structure": {"cell": {"a": 6.934}, "sites": [["Ca", "4a", 0, 0, 0], ["Ni", "16e", 0.6246, 0.6246, 0.6246], ["Ag", "4c", 0.25, 0.25, 0.25]], "relaxed_in": "r²SCAN", "starting_structure": "a calculated one from the Alexandria database"}, "values": {"sites": {"Ca": {"Vzz_1e21_V_per_m2": 0.0}, "Ni": {"Vzz_1e21_V_per_m2": 0.19, "asymmetry": 0.0, "Vzz_axis": "along ⟨111⟩", "isotope": "61Ni", "quadrupole_coupling_size_MHz": 0.757, "highest_NQR_line_MHz": 0.378}, "Ag": {"Vzz_1e21_V_per_m2": 0.0}}}, "ground_state": {"method": "r²SCAN", "program": "our DFT code", "energy_above_hull_meV_per_atom": 95, "magnetic_order": "ferromagnetic"}, "notes_on_the_results": {"notes": ["Among the atoms of Ni, Vzz lies along 4 different directions.", "By Löwdin's projections, Ni's d orbitals hold 8.88 electrons, and dxy + dx²−y² − (dxz + dyz)/2 − dz² is +0.20, with z along the axis of Vzz. These counts move charge from anions to cations, so they compare only between sites with like neighbours, and to about 0.03 electron. A positive imbalance makes Vzz more positive, but uneven p orbitals, which aren't counted, often outweigh it."]}, "run_times": {"this_property": ["Our DFT code, r²SCAN single point with electric field gradients (6 atoms, 17×17×17 k-mesh, spin-polarised): 31 s on 16 vCPUs (AMD EPYC).", "Our DFT code, r²SCAN single point with electric field gradients (6 atoms, 13×13×13 k-mesh, spin-polarised): 62 s on 4 vCPUs (AMD EPYC).", "Our DFT code, r²SCAN single point (6 atoms, 1,024 k-points, spin-polarised): 43 s on 4 vCPUs (AMD EPYC).", "Together these used 15 vCPU-minutes."]}}